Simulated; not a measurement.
{"formula": "ZrTiSi2", "space_group": "Pmn2_1", "property": "optical response and colour of a metal", "method": {"name": "r²SCAN", "program": "dft", "known_error": "In our tests on 21 metals, its reflectance near 633 nm missed the measured one by 4 percentage points in the median, but by 19 to 28 in copper, TiN and AuAl₂, and in an earlier test by 38 in VN."}, "notes": ["The spectrum is that of independent particles, without local fields or spin–orbit coupling. The free electrons' damping isn't calculated, but taken as 0.1 eV. The transitions between bands are smeared by 0.1 eV, and their lifetimes, which would smooth peaks and dips, are left out.", "A reflectance is a flat surface's at normal incidence, and the colour is that of its mirror reflection in daylight. They and ε are means over polarisations. The film is free-standing and has that mean ε, and the sunlight is AM1.5G. The sphere is far smaller than the wavelength, and a value for a range is a mean over photon energy.", "The lowest plasmon is taken as the first energy at which ε₁ rises through zero with an ε₂ under 2, or under 5 if that zero is sharp. The strongest peak of energy loss can lie far higher. Over 8 eV ε₁ often grazes zero, so the plasmon can be many eV wide, and another zero could have counted. Its energy hasn't been tested against measurement."], "structure": {"cell": {"a": 3.713, "b": 6.755, "c": 5.173}, "sites": [["Zr", "2a", 0, 0.076, 0], ["Ti", "2a", 0, 0.5744, 0.2479], ["Si", "2a", 0, 0.2224, 0.5145], ["Si", "2a", 0, 0.6907, 0.7339]], "relaxed_in": "r²SCAN", "starting_structure": "a calculated one from the Open Quantum Materials Database"}, "values": {"unscreened_plasma_energy_of_free_electrons_eV": 2.58, "polarisation_of_plasmon_and_onset": "none, as they are those of the mean ε", "lowest_plasmon_eV": 18.45, "interband_onset_eV": null, "reflectance_percent": {"450 nm": 44, "550 nm": 49, "633 nm": 50, "650 nm": 51}, "permittivity_at_633_nm": {"ε1": 2.1, "ε2": 18}, "interband_ε2": {"0.5 eV": 68, "0.75 eV": 47, "1 eV": 38, "1.25 eV": 30, "1.5 eV": 26, "2 eV": 18, "3 eV": 13, "5 eV": 12}, "colour_CIELAB": {"L*": 75, "a*": 0, "b*": 5, "C*": 5}, "sunlight_absorbed_by_an_opaque_piece_percent": 46, "daylight_through_a_10_nm_film_percent": 26, "width_of_hyperbolic_range_eV": 0.0, "absorption_of_a_small_sphere_in_water_um2_per_um3": {"400 to 700 nm": 15, "700 to 1350 nm": 5.1}, "mean_interband_ε2_from_800_to_2500_nm": 40}, "ground_state": {"method": "r²SCAN", "program": "dft", "energy_above_hull_meV_per_atom": 20, "magnetic_order": "none"}, "notes_on_the_results": {"notes": ["The mean ε₁ first rises through zero at 0.32 eV, but with an ε₂ of 95 that is too damped to count as a plasmon. The lowest zero that is sharp, or has little loss, is the plasmon at 18.45 eV.", "The mean ε₂ of the transitions between bands is already over 1 at 0.3 eV, the lowest energy that is looked at, so no onset is given. A clear window, in which it stays under 1 just above the plasmon, is looked for only where the plasmon lies under 5 eV.", "At 633 nm, depending on the polarisation, it reflects 51% along a, 49% along b and 51% along c, a contrast of 3 points by the unrounded values.", "The absorption of a small sphere of it in water has no strong, clear peak between 0.5 and 5 eV, but rises to 37 μm² per μm³ by 5 eV. The sphere's plasmon needs ε₁ near −3.5 and a small ε₂.", "From 5.12 eV to 6.28 eV, ε₁ is negative for one polarisation and positive for another, and that is the widest of several such stretches. But to count as hyperbolic it has to be larger in size than ε₂ in both, and no such range is 0.05 eV wide. Within that stretch it comes nearest at 5.36 eV, where ε is −1.8 + 12i along a, 0.91 + 12i along b and 2.7 + 12i along c."]}, "run_times": {"this_property": ["r²SCAN single point with independent-particle optics (8 atoms, 450 k-points, 60 empty bands, k·p interpolation between the k-points): 15 min on 4 vCPUs (AMD EPYC)."]}}